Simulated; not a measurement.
{"formula": "Cs7Cu6F19", "space_group": "P2_1/c", "property": "magnetic ordering temperature, exchange couplings and magnons", "method": {"name": "r²SCAN+U (U = 3 eV on Cu) fit to collinear orders' energies, with a classical Monte Carlo", "program": "The DFT code and UppASD 6.0.2", "known_error": "Our tests had too few crystals with such spins to give its error."}, "notes": ["The couplings are from the energies of collinear orders, with the relaxed crystal held. 22 runs were made, in cells of up to 128 atoms. The k-meshes have 4 to 8 points.", "The Curie–Weiss temperature is much rougher than an ordering temperature, and can have the wrong sign where couplings compete.", "With the same couplings, quantum spins S would have mean-field and Curie–Weiss temperatures (S + 1)/S times as large as these classical ones.", "With a U the couplings and magnons may still be too strong. Classical spins order too low, which can hide that in the temperature.", "An element's sites are numbered as they come in the structure.", "The remaining notes are on the crystal's structure and ground state.", "In our tests on five chlorides and bromides, the gap in r²SCAN with a U was up to 1.5 eV too narrow. We have tested no fluoride, whose gap may be several eV too narrow.", "r²SCAN+U can choose the wrong magnetic order, or give one to a crystal that really has none."], "caution": "Some of these results are doubtful; see the notes after them.", "structure": {"cell": {"a": 11.533, "b": 6.269, "c": 15.78, "beta": 98.18}, "sites": [["Cs", "2a", 0, 0, 0], ["Cs", "4e", 0.0949, 0.0084, 0.7071], ["Cs", "4e", 0.3407, -0.0042, 0.9346], ["Cs", "4e", 0.4462, 0.009, 0.6534], ["Cu", "4e", 0.1699, 0.0061, 0.4862], ["Cu", "4e", 0.2279, 0.5018, 0.8226], ["Cu", "4e", 0.2717, 0.5061, 0.6549], ["F", "2c", 0, 0, 0.5], ["F", "4e", 0.1222, 0.4998, 0.694], ["F", "4e", 0.1345, 0.1991, 0.3904], ["F", "4e", 0.1402, 0.7209, 0.8644], ["F", "4e", 0.2089, 0.7086, 0.0681], ["F", "4e", 0.2252, 0.2226, 0.0755], ["F", "4e", 0.3135, 0.22, 0.2812], ["F", "4e", 0.3162, 0.7026, 0.754], ["F", "4e", 0.3283, 0.5019, 0.9531], ["F", "4e", 0.4241, 0.5112, 0.6268]], "relaxed_in": "r²SCAN+U (U = 3 eV on Cu)", "starting_structure": "a measured one from the Crystallography Open Database"}, "values": {"neel_temperature_K": null}, "ground_state": {"method": "r²SCAN+U", "program": "dft", "energy_above_hull_meV_per_atom": 0, "magnetic_order": "antiferromagnetic"}, "notes_on_the_results": {"notes": ["Without a U, this fit gave KCuF₃ five times its measured temperature, so with spins on Cu none of the figures below is given as a value.", "They are fitted to E = −Σ J e·e over pairs of unit vectors, so a positive J favours parallel spins. There are 16 couplings, out to 6.5 Å, which take in those of longer bonds. Of the couplings, 9 are too small to tell from none, and taken as none. The fit has no separate term for 2 bonds within that reach, the shortest at 6.27 Å, so their couplings are either missing or taken in by others. The fit misses the energies by 0.01 meV per spin, where those energies span 7.6 meV per spin. The spins are Cu1 1.0, Cu2 1.0 and Cu3 1.0 μB, by the orders' net moments.", "The chief couplings in meV, each with the first atom's number of such neighbours and how their spins lie: Cu1–Cu2 +1.3 (1 at 2.76 Å, parallel), +0.03 (1 at 5.84 Å, opposed); Cu2–Cu3 +1.2 (1 at 2.76 Å, parallel); Cu1–Cu1 −12.2 (1 at 4.01 Å, opposed); Cu1–Cu3 +1.5 (1 at 4.17 Å, parallel), +1.3 (1 at 4.17 Å, parallel), −0.19 (1 at 6.16 Å, opposed).", "All of one atom's couplings add up to: Cu1 +16.5, Cu2 +2.44, Cu3 +4.15 meV. In such a sum each counts as positive where it favours this order. In the model, parallel spins lie 4.2 meV per spin above this order, with the structure held.", "In the model this order is stable against every small turn, so no spiral, canting or other order lies lower.", "In a classical Monte Carlo (UppASD) it orders at 7.3 K, against 51 K in mean field. In one direction its order has next to no stiffness, since its layers or chains are hardly coupled or since couplings cancel, and a lone layer or chain of such spins never quite orders. So the Monte Carlo's figure is only an estimate: the temperature at which the order spreads across the finite sample that was simulated, or across one of its layers. Whether and where the real crystal orders would depend on its anisotropy and on quantum fluctuations, which are left out. The Curie–Weiss temperature is −2.7 K for these classical spins.", "Magnons, by UppASD's linear spin-wave theory without anisotropy: their band is 25 meV wide, and long waves travel at 1.5 km/s in the fastest direction. The long waves' speed in the slowest direction couldn't be settled."]}, "run_times": {"this_property": ["r²SCAN+U single point, 22 runs (spin-polarised): from 33 s (64 atoms, 8 k-points) to 2.2 min (128 atoms, 4 k-points) on 16 vCPUs (Intel Xeon), summing to 27 min.", "UppASD, classical Heisenberg Monte Carlo temperature scan with the model's ground state and spin waves (12 spins and 26 couplings per cell, supercells of some thousands of spins): 28 s on 16 vCPUs (Intel Xeon).", "Together these used 7.4 vCPU-hours."]}}